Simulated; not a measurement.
{"formula": "Sr2Pd3Zn", "space_group": "P6_3/mmc", "property": "electric field gradients and quadrupole couplings", "method": {"name": "r²SCAN", "program": "our DFT code", "known_error": "In our tests on 74 crystals, 83 quadrupole couplings of various elements lay typically 10% from the measured ones, and within 25% four times in five, though small ones can be far off."}, "notes": ["The gradients are for atoms at rest. Vzz is the tensor's principal value of largest size. A coupling is the size of eQVzz/h, for the isotope's tabulated quadrupole moment Q (Stone, IAEA, INDC(NDS)-0833, 2021).", "The gradient at Pd is what is left of large parts that cancel. In our repeats of gradients over 0.3 × 10²¹ V/m² that passed our other checks, our DFT code's and VASP's sizes differed by over a quarter at 3 of 36 sites of Pd and 12 of 55 of Pt."], "caution": "Some of these results are doubtful; see the notes after them.", "structure": {"cell": {"a": 5.734, "c": 8.618}, "sites": [["Sr", "4f", "1/3", "2/3", 0.0621], ["Pd", "6h", 0.8355, 0.671, 0.25], ["Zn", "2a", 0, 0, 0]], "relaxed_in": "r²SCAN", "starting_structure": "a calculated one from the Alexandria database"}, "values": {"sites": {"Sr": {"Vzz_1e21_V_per_m2": -0.44, "asymmetry": 0.0, "isotope": "87Sr", "quadrupole_coupling_size_MHz": 3.25, "highest_NQR_line_MHz": 0.542}, "Pd": {"Vzz_1e21_V_per_m2": -11.1, "asymmetry": 0.39, "isotope": "105Pd", "quadrupole_coupling_size_MHz": 176, "highest_NQR_line_MHz": 51.5}, "Zn": {"Vzz_1e21_V_per_m2": -5.77, "asymmetry": 0.0, "Vzz_axis": "along c", "isotope": "67Zn", "quadrupole_coupling_size_MHz": 17.0, "highest_NQR_line_MHz": 5.11}}}, "ground_state": {"method": "r²SCAN", "program": "our DFT code", "energy_above_hull_meV_per_atom": 31, "magnetic_order": "none"}, "notes_on_the_results": {"notes": ["At Sr and Pd, a coarser mesh of k-points may change the gradient by up to a quarter, or by 0.04 × 10²¹ V/m² where it is small."]}, "run_times": {"this_property": ["Our DFT code, r²SCAN single point with electric field gradients (12 atoms, 968 k-points): 12 s on 16 vCPUs (AMD EPYC).", "Our DFT code, r²SCAN single point with electric field gradients (12 atoms, 486 k-points): 22 s on 4 vCPUs (AMD EPYC).", "Together these used 4.7 vCPU-minutes."]}}